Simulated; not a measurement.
{"formula": "Ni6GaTe2", "space_group": "I4mm", "property": "Bader charges", "method": {"name": "r²SCAN, with Bader's analysis of the density", "program": "our DFT code", "known_error": "In our tests on over 100 crystals, our DFT code's and VASP's mean charges of an element differed by 0.01 e in the median, and by about 0.3 e at most, in perchlorates, where our DFT code's match a calculation with all the electrons."}, "notes": ["Sites are numbered by element in the order of the structure's list, and are given only where an element's atoms differ by 0.05 e or more.", "A Bader charge is not an oxidation state: in a salt it's usually smaller, and in an alloy it also counts how the atoms share the space.", "Our own script averages the atoms' charges, and gives any maximum of the density on a bond between two like atoms of a non-metal or metalloid to those atoms.", "Electrons between the atoms, as in an electride, count as an atom's unless the density has a maximum there.", "The values leave out spin–orbit coupling."], "structure": {"cell": {"a": 3.729, "c": 18.628}, "sites": [["Ni", "2a", 0, 0, 0], ["Ni", "2a", 0, 0, 0.3094], ["Ni", "4b", 0, 0.5, 0.0874], ["Ni", "4b", 0, 0.5, 0.4122], ["Ga", "2a", 0, 0, 0.4995], ["Te", "2a", 0, 0, 0.1743], ["Te", "2a", 0, 0, 0.8182]], "relaxed_in": "r²SCAN", "starting_structure": "a calculated one, made by putting other elements into a structure from the Materials Project or the Crystallography Open Database and relaxing it with the learned potential PET-OMat"}, "values": {"mean_charges_e": {"Ni": -0.05, "Ga": 0.42, "Te": -0.06}, "charges_of_unlike_sites_e": {"Ni1": -0.1, "Ni2": 0.08, "Ni3": -0.06, "Ni4": -0.08}, "mean_basin_volumes_Å3": {"Ni": 11.6, "Ga": 11.4, "Te": 24.1}}, "ground_state": {"method": "r²SCAN", "program": "our DFT code", "energy_above_hull_meV_per_atom": 52, "magnetic_order": "none"}, "run_times": {"this_property": ["Our DFT code, r²SCAN single point with Bader charges (9 atoms, 675 k-points): 41 s on 4 vCPUs (AMD EPYC)."]}}